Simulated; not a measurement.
{"series": "MoOCl4* → MoOCl3* + Cl* on Mo₃Si(110)", "what_changes": "the layer that covers the face", "about": "These values are gathered from the members' own records, and the series may have further members that aren't given here. A pair of members is compared in the methods that have both. The methods disagree on it if two put it in opposite orders, each by more than any stated margin, and it's otherwise too close to tell if one is within that margin. Signs are counted likewise. A percentage is null where the mean size is within the margin. Agreement between methods doesn't show that they're right.", "quantities": [{"quantity": "the top above the free molecule, in eV", "methods_and_checks": ["Plane-wave PAW DFT. rev-vdW-DF2 made the structures and vibrations, from starts that learned potentials proposed, and r²SCAN+rVV10, optB88-vdW and RPBE are single points on those structures. optB88-vdW is close kin to rev-vdW-DF2, so their agreement shows little. RPBE has no dispersion, so it binds large fragments too weakly, to the slab and to each other. A star marks what is adsorbed. Energies are electronic, with no zero-point energy unless they say so. PET-MAD ran with D3 dispersion. A covered cell keeps its whole layer, and no barrier to getting through that is counted. Against 15 barriers of small molecules on Ru, Rh, Ir and NiAl, derived from measurements (three are those of functionals that match molecular beams, one of them RPBE), the mean absolute error was 0.41 eV (46% of the mean size) in rev-vdW-DF2, 0.50 (55%) in r²SCAN+rVV10, 0.35 (39%) in optB88-vdW and 0.16 (18%) in RPBE. On average rev-vdW-DF2 put the 7 from the gas 0.56 eV (77%) too low, the 5 splittings on the surface 0.29 eV (31%) too low and the 3 recombinations 0.28 eV (22%) too high. In rev-vdW-DF2, 29 differences between them of over 0.2 eV (0.87 on average) were 58% off, and 86% had the right sign. So rev-vdW-DF2 missed our pass mark (0.2 eV and 25%, with differences under 50% off and 85% right in sign). RPBE met it. Trends between faces are barely tested. No measured case had a halogen, a precursor or a large ligand, or was on Mo or a silicide. That check is of clean faces. Among spectators only two values were checked, water's binding among O on Ru and CO's barrier to burning among O on Rh (with 0.44 of a layer, against the measured 0.5), and the mean absolute error was 0.18 eV (20% of the mean size) in rev-vdW-DF2, 0.33 (37%) in r²SCAN+rVV10, 0.18 (21%) in optB88-vdW and 0.27 (30%) in RPBE. These are too few for a pass."], "members": [{"member": "none", "rev-vdW-DF2": -3.41, "r²SCAN+rVV10": -3.62, "optB88-vdW": -3.44, "RPBE": -1.62}, {"member": "N(CH3)2*, 4 in the cell, or 3.0 a nm²", "note": "Its own record lists doubts. ", "rev-vdW-DF2": -2.88, "r²SCAN+rVV10": -3.27, "optB88-vdW": -3.06, "RPBE": -0.42}, {"member": "I*, 7 in the cell, or 5.2 a nm²", "note": "On the lowest proposed path DFT couldn't converge this step's saddle, so the barrier is only an estimate, which may be too high or too low. Its own record lists doubts.", "rev-vdW-DF2": -1.73, "r²SCAN+rVV10": -2.18, "optB88-vdW": -1.94, "RPBE": -0.12}, {"member": "CH3*, 8 in the cell, or 5.9 a nm²", "note": "On the lowest proposed path DFT found no saddle, and its products relaxed straight back to the reactants. The path may rise further, so the barrier is a lower bound for it. Its own record lists doubts. ", "rev-vdW-DF2": -2.24, "r²SCAN+rVV10": -2.63, "optB88-vdW": -2.26, "RPBE": 0.77}, {"member": "Cl*, 10 in the cell, or 7.4 a nm²", "note": "On the lowest proposed path DFT couldn't converge this step's saddle, so the barrier is only an estimate, which may be too high or too low. Its own record lists doubts. ", "rev-vdW-DF2": 0.07, "r²SCAN+rVV10": -0.02, "optB88-vdW": 0.2, "RPBE": 3.23}, {"member": "Si*, 12 in the cell, or 8.9 a nm²", "note": "On the lowest proposed path DFT found no saddle, and its start relaxed straight to the products. Its own record lists doubts.", "rev-vdW-DF2": -2.06, "r²SCAN+rVV10": -2.86, "optB88-vdW": -2.25, "RPBE": -1.44}, {"member": "H*, 20 in the cell, or 14.8 a nm²", "note": "Its own record lists doubts. ", "rev-vdW-DF2": -2.82, "r²SCAN+rVV10": -3.42, "optB88-vdW": -2.68, "RPBE": -0.96}, {"member": "O*, 20 in the cell, or 14.8 a nm²", "note": "Its own record lists doubts. ", "r²SCAN+rVV10": -0.6, "RPBE": 1.91}, {"member": "Mo*, 24 in the cell, or 17.7 a nm²", "note": "Its own record lists doubts.", "rev-vdW-DF2": -7.63, "r²SCAN+rVV10": -8.37, "optB88-vdW": -7.55, "RPBE": -5.62}]}]}